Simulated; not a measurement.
{"formula": "Ba2MnGaTe5", "space_group": "Cmc2_1", "property": "relaxed structure and formation energy", "method": {"name": "r²SCAN+rVV10", "program": "dft"}, "notes": ["A learned potential took the relaxation's first steps, and DFT finished it. No distortion of lower symmetry was looked for, except any that an order of spins or orbitals brings, so the crystal may be unstable against one.", "The values with spin–orbit coupling rest on a further run, with no atom moved and the spins started along c. All the others leave it out.", "The hull is built from a list of measured and predicted phases of these elements, in the same method. Most of those were relaxed by a learned potential and then loosely by DFT, which in a few left the potential's cell as it was.", "In our tests the cohesive energies of 22 transition metals missed by 0.4 eV per atom on average, and a compound carries its elements' errors in proportion.", "The states at the Fermi level are averaged over about 0.1 eV.", "A label such as Ba1 counts that element's sites, in the structure's order.", "The formation energy is relative to bcc Ba, antiferromagnetic δ-Mn (lower in r²SCAN+rVV10 than its usual form), α-Ga and trigonal Te.", "Our list of phases has no other structure of this formula, so none was compared.", "r²SCAN+rVV10 can give a metal moments that are too large, or that the real one lacks, and can choose the wrong order."], "caution": "Some of these results are doubtful; see the notes after them.", "values": {"formation_energy_eV_per_atom": -1.138, "energy_above_hull_meV_per_atom": 69, "cohesive_energy_eV_per_atom": 3.74, "band_gap_eV": 0.0, "states_at_fermi_level_per_eV_per_atom": 0.21, "unenhanced_sommerfeld_coefficient_mJ_per_K2_per_mol_of_atoms": 0.49, "density_g_per_cm3": 5.63, "volume_Å3_per_atom": 34.02, "magnetic_order": "ferromagnetic", "kind_of_order_is_decided_in_this_method": false, "net_moment_μB_per_formula_unit": 4.0, "formation_energy_with_spin_orbit_eV_per_atom": -1.134, "band_gap_with_spin_orbit_eV": 0.0, "states_at_fermi_level_with_spin_orbit_per_eV_per_atom": 0.23, "dimensions_of_bonding": 3, "is_polar": true, "nearest_neighbours_Å": {"Ga–Te": 2.58, "Mn–Te": 2.72, "Ba–Te": 3.4}, "neighbours": {"Ba1": "8 Te at 3.40 to 3.90 Å", "Ba2": "8 Te (7 at 3.42 to 3.66 and 1 at 4.30 Å) and 1 Mn at 4.32 Å [1 more Te at 4.76 Å]", "Mn": "5 Te (1 at 2.72, 2 at 2.81 and 2 at 2.85 Å) [MnTe₅ square pyramid]", "Ga": "4 Te (1 at 2.58, 2 at 2.66 and 1 at 2.70 Å) [GaTe₄ tetrahedron, angles 103 to 113°]", "Te1": "2 Ga at 2.66 Å (109° apart) and 2 Ba at 3.66 and 3.76 Å", "Te2": "2 Mn at 2.81 Å (101° apart) and 3 Ba (1 at 3.50 and 2 at 3.54 Å)", "Te3": "1 Ga at 2.70 Å, 2 Mn at 2.85 Å and 3 Ba (2 at 3.90 and 1 at 4.30 Å)", "Te4": "1 Mn at 2.72 Å and 4 Ba (2 at 3.40 and 2 at 3.42 Å)", "Te5": "1 Ga at 2.58 Å and 4 Ba (2 at 3.44 and 2 at 3.45 Å)"}, "lowest_mixture_of_other_formulas": [{"formula": "Ba2MnTe3", "space_group": "Pnma", "share_of_atoms": 0.467, "formation_energy_eV_per_atom": -1.617, "structure_is_from": "the Materials Project"}, {"formula": "BaGa2Te4", "space_group": "P4/nbm", "share_of_atoms": 0.389, "formation_energy_eV_per_atom": -0.932, "structure_is_by_analogy": true}, {"formula": "MnTe2", "space_group": "P-3m1", "share_of_atoms": 0.1, "formation_energy_eV_per_atom": -0.41, "structure_is_by_analogy": true}, {"formula": "BaTe3", "space_group": "P-42_1m", "share_of_atoms": 0.044, "formation_energy_eV_per_atom": -1.085, "structure_is_from": "the Materials Project"}], "energy_above_that_mixture_meV_per_atom": 69}, "structure": {"cell": {"a": 4.331, "b": 21.136, "c": 13.38}, "sites": [["Ba", "4a", 0, 0.1201, 0], ["Ba", "4a", 0, 0.1174, 0.3811], ["Mn", "4a", 0, 0.224, 0.6564], ["Ga", "4a", 0, 0.435, 0.2329], ["Te", "4a", 0, 0.0394, 0.6254], ["Te", "4a", 0, 0.2852, 0.0228], ["Te", "4a", 0, 0.3111, 0.2832], ["Te", "4a", 0, 0.3509, 0.6901], ["Te", "4a", 0, 0.4909, 0.4044]], "relaxed_in": "r²SCAN+rVV10", "before_relaxation": {"source": "a calculated one from the Alexandria database", "space_group": "Cmc2_1", "cell": {"a": 4.454, "b": 20.425, "c": 13.848}, "sites": [["Ba", "4a", 0, 0.1243, 0], ["Ba", "4a", 0, 0.1297, 0.3788], ["Mn", "4a", 0, 0.2105, 0.6673], ["Ga", "4a", 0, 0.4284, 0.2602], ["Te", "4a", 0, 0.0712, 0.6463], ["Te", "4a", 0, 0.2906, 0.0392], ["Te", "4a", 0, 0.3024, 0.3142], ["Te", "4a", 0, 0.3437, 0.6869], ["Te", "4a", 0, 0.4989, 0.4167]]}}, "notes_on_the_results": {"notes": ["The crystal's relaxation moved far from the starting structure.", "Through its 8 Te, Ba1 shares faces with 3 Ba, edges with 3 Ba, 3 Mn and 2 Ga, and corners with 4 Ba, 2 Mn and 2 Ga. Through its 8 Te, Ba2 shares faces with 3 Ba, edges with 3 Ba and 3 Mn, and corners with 4 Ba, 2 Mn and 5 Ga. Through its 5 Te, Mn shares edges with 6 Ba and 2 Mn, and corners with 4 Ba and 2 Ga. Through its 4 Te, Ga shares edges with 2 Ba, and corners with 7 Ba, 2 Mn and 2 Ga (Ga–Te–Ga 109°).", "The MnTe₂ in the mixture lies 5 meV per atom below a measured form, which is in space group Pa-3 (COD 1011352).", "The magnetic order is undecided, since the lowest states are too close to rank with confidence.", "It has no gap, as the valence and conduction bands overlap, by at least 0.41 eV.", "With spin–orbit coupling it has no gap, as the valence and conduction bands, of both spins together, overlap by at least 0.46 eV. Without it there is none, as they overlap by at least 0.41 eV. The two overlaps come from different k-points, so a change in them needn't all be the coupling's."], "on_the_method": {"known_error": "On compounds with a large volume per atom in our tests, it missed measured formation enthalpies by 0.06 eV per atom and volumes by 1.7% on average. Its competing phases and elements may have used any of our builds. Put on one zero, their energies agreed within 0.13 meV per atom in nine of ten, but about one magnetic run in fifty ended in another state."}}, "run_times": {"relaxation_and_ground_state": ["The learned potential PET-OMat, first guess at the structure, which DFT may not use (18 atoms): 13 s on 4 vCPUs (Intel Xeon).", "r²SCAN+rVV10 single point (18 atoms, 20 k-points, spin-polarised): 48 s on 4 vCPUs (AMD EPYC).", "r²SCAN+rVV10 single point, 9 runs (spin-polarised): from 22 s (18 atoms, 80 k-points, light settings) to 92 s (36 atoms, 80 k-points) on 16 vCPUs (AMD EPYC), summing to 7.6 min.", "r²SCAN+rVV10 relaxation (18 atoms, 81 k-points, spin-polarised, 12 steps): 3.1 min on 16 vCPUs (AMD EPYC).", "r²SCAN+rVV10 single point with band energies, 4 runs (18 atoms, 160 k-points, spin-polarised): from 62 s (bands at 8 k-points) to 2.2 min (bands at 98 k-points) on 16 vCPUs (AMD EPYC), summing to 5.7 min.", "r²SCAN+rVV10 single point with density of states (18 atoms, 60 k-points, 480-point k-mesh for the density of states, spin-polarised): 91 s on 16 vCPUs (AMD EPYC).", "r²SCAN+rVV10+SOC single point with density of states (18 atoms, 60 k-points, 480-point k-mesh for the density of states): 3.5 min on 16 vCPUs (AMD EPYC).", "r²SCAN+rVV10+SOC single point with band energies (18 atoms, 60 k-points, bands at 17 k-points): 89 s on 16 vCPUs (AMD EPYC).", "Together these used 6.2 vCPU-hours."]}}